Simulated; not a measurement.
{"formula": "In2AlAs3", "space_group": "I-4m2", "property": "point defect", "of": {"defect": "As on In's site"}, "method": {"name": "r²SCAN+rVV10 supercell at one k-point, searched from several starting structures in PBEsol, corrected for its size, and set against HSE06's band edges", "program": "VASP 6.6.1, with our DFT code for the band edges and the permittivity, and pydefect 0.10.1 for the correction"}, "notes": ["Charges from +2 to −4 were calculated, in a supercell of 54 atoms whose images lie 12.6 Å apart. There, at one mean-value k-point, away from Γ, VASP relaxed 30 defect structures with PBEsol, and then, with r²SCAN+rVV10, the best at each charge that the defect held. A relaxation stops, often at its first step in the second functional, once it is predicted to gain under 4 meV more in the first or 8 meV in the second, and that gain is counted. One that runs out of steps may have up to 50 meV left. The size correction (after Kumagai and Oba) uses a static permittivity of 12.9 to 13.2 by axis."], "caution": "Some of these results are doubtful; see the notes after them.", "structure": {"cell": {"a": 4.196, "c": 17.837}, "sites": [["In", "4e", 0, 0, 0.3374], ["Al", "2a", 0, 0, 0], ["As", "2c", 0, 0.5, 0.25], ["As", "4f", 0, 0.5, 0.5742]], "relaxed_in": "r²SCAN+rVV10", "starting_structure": "a calculated one, made by putting other elements into a structure from the Materials Project or the Crystallography Open Database and relaxing it with the learned potential PET-OMat"}, "values": {"host_band_gap_eV": 1.12, "stable_charges": [2, 1, 0], "transition_levels": [{"charges": "+2/+1", "above_valence_band_eV": 0.11, "below_conduction_band_eV": 1.01}, {"charges": "+1/0", "above_valence_band_eV": 0.52, "below_conduction_band_eV": 0.6}], "formation_energy_with_fermi_level_at_valence_band_top_eV": {"+2": 0.61, "+1": 0.72, "0": 1.24, "-1": 2.77}, "formation_energy_with_fermi_level_in_mid_gap_eV": 1.24, "growth_for_these_energies": {"favours_the_defect": "most", "chemical_potentials_from_elements_at_0_K_eV": {"As": 0.0, "In": -0.72}, "in_equilibrium_with": ["the phases into which the crystal would decompose, in its place", "elemental As", "solid InAs from the Materials Project"]}, "opposite_growth": {"chemical_potentials_from_elements_at_0_K_eV": {"As": -0.72, "In": 0.0}, "in_equilibrium_with": ["the phases into which the crystal would decompose, in its place", "elemental In", "solid InAs from the Materials Project"], "adds_to_formation_energy_eV": 1.44}, "unpaired_electrons": {"+2": 0, "+1": 1, "0": 0}, "capture_of_a_carrier": {"charge_before": 1, "captures": "electron", "zero_phonon_line_eV": 0.6, "relaxation_energy_eV": 0.19, "mean_phonon_energy_meV": 25, "huang_rhys_factor": 7.6, "classical_barrier_to_nonradiative_capture_eV": 0.21, "emission_peak_if_radiative_eV": 0.41, "emission_width_at_300_K_eV": 0.24}}, "ground_state": {"method": "r²SCAN+rVV10", "program": "our DFT code", "energy_above_hull_meV_per_atom": 13, "magnetic_order": "none"}, "notes_on_the_results": {"notes": ["Aligned by the mean electrostatic potential, HSE06's valence-band top lies 0.17 eV below r²SCAN+rVV10's, and its conduction-band bottom 0.12 eV above r²SCAN+rVV10's, whose gap is 0.83 eV with the supercell's settings. Unless it is said below, a deep level stays put while those edges move, so its depth changes by that edge's shift.", "No negative state was found to be stable in the gap (though the crossing (0/−1) lies only 0.41 eV inside the conduction band).", "At a charge of +2, it has 4 As at 2.48 to 2.53 Å, where In had 4 As at 2.62 Å. At a charge of +1, with one unpaired electron and 77% of the atoms' spin on five As, it has 4 As at 2.52 to 2.58 Å, where In had 4 As at 2.62 Å. At a charge of 0, it has 4 As at 2.55 to 2.66 Å, where In had 4 As at 2.62 Å.", "These energies put the crystal 13 meV per atom above its competing phases of other formulas, which is within the functional's error, so it is taken as level with them, which narrows the chemical potentials' range or fixes them.", "At a charge of +1 the defect can capture an electron from the conduction-band bottom, which frees 0.60 eV. The atoms then move, by 3.5 amu^½ Å in mass-weighted distance, and give 0.19 eV to phonons, so the emission peaks at 0.41 eV. Of that relaxation, 0.03 eV is the correction for the cell's size, mostly for the ions' polarisation beyond it. The motion and its forces are only those within the cell. By the forces that set off that motion, the phonons' mean energy is 25 meV, and so the Huang–Rhys factor is 7.6. That makes the band 0.16 eV wide at half its height in the cold, and 0.24 eV at 300 K. The two states' parabolas cross 0.21 eV up, which is the classical barrier to capture without light. Any error in HSE06's gap passes into these energies. Stiff modes rule the phonons' mean energy, so the Huang–Rhys factor is a lower bound. In our tests in GaN, this method's emission peaks were 0.15 to 0.9 eV too low.", "That near the valence-band top, and at so high a charge, (+2/+1) may not lie in the gap at all, given the error of the correction for the cell's size.", "With the Fermi level at the valence-band top, the formation energy is 4.50 eV at a charge of −2, 6.56 eV at −3 and 8.44 eV at −4. By these runs those charges are never stable, and in a larger cell the defect may not keep them.", "The level (+2/+1) lies inside r²SCAN's own valence band, and would leave the gap if it moved with that edge to HSE06's. Only the nearest neighbours are listed, so longer bonds may be left out.", "The remaining notes are on the crystal's structure and ground state.", "At its size, the gap in r²SCAN+rVV10 is typically 20 to 40% too narrow, by our tests, and can be under half the real one."], "on_the_method": {"known_error": "This sort of defect wasn't checked systematically, but donors' levels deeper than 0.1 eV were 0.4 eV from measured ones on average, and anion vacancies' 0.6 eV; formation energies were 0.5 eV off for Schottky and Frenkel pairs, nearly all in halides, and a like calculation of neutral oxygen vacancies was 0.8 eV off."}}, "run_times": {"this_property": ["Our DFT code, r²SCAN single point, 2 runs (6 atoms): 9 s (243 k-points) and 10 s (64 k-points) on 4 vCPUs (AMD EPYC).", "Our DFT code, r²SCAN single point with band energies, 2 runs (6 atoms, 144 k-points): 7 s (bands at 3 k-points) and 16 s (bands at 87 k-points) on 4 vCPUs (AMD EPYC).", "Our DFT code, HSE06 single point (6 atoms, 147 k-points): 22 s on 16 vCPUs (AMD EPYC 9R45).", "Our DFT code, r²SCAN single point with band energies (6 atoms, 147 k-points, bands at 4 k-points): 6 s on 4 vCPUs (AMD EPYC 9R45).", "Our DFT code, r²SCAN DFPT Γ-point phonons, permittivity and Born charges with their ground state (6 atoms, 144 k-points, 576-point k-mesh for the density and further k-points of its own for the field's response): 3.1 min on 4 vCPUs (Intel Xeon 6975P-C).", "pydefect, finite-size charge corrections, 32 runs: 2 to 4 s each on 4 vCPUs, summing to 94 s.", "Its runs, timed or not, include those on the perfect crystal, and any on an element, but not those behind its hull of competing phases."]}}